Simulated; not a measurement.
{"formula": "LaRhPtAl5", "space_group": "Imm2", "property": "Bader charges", "method": {"name": "r²SCAN, with Bader's analysis of the density", "program": "our DFT code", "known_error": "In our tests on over 100 crystals, our DFT code's and VASP's mean charges of an element differed by 0.01 e in the median, and by about 0.3 e at most, in perchlorates, where our DFT code's match a calculation with all the electrons."}, "notes": ["Sites are numbered by element in the order of the structure's list, and are given only where an element's atoms differ by 0.05 e or more.", "A Bader charge is not an oxidation state: in a salt it's usually smaller, and in an alloy it also counts how the atoms share the space.", "Our own script averages the atoms' charges, and gives any maximum of the density on a bond between two like atoms of a non-metal or metalloid to those atoms.", "Electrons between the atoms, as in an electride, count as an atom's unless the density has a maximum there.", "The values leave out spin–orbit coupling."], "structure": {"cell": {"a": 4.118, "b": 7.241, "c": 9.931}, "sites": [["La", "2a", 0, 0, 0], ["Rh", "2b", 0, 0.5, 0.2361], ["Pt", "2b", 0, 0.5, 0.7596], ["Al", "2b", 0, 0.5, 0.0007], ["Al", "4d", 0, 0.1859, 0.6563], ["Al", "4d", 0, 0.1914, 0.3426]], "relaxed_in": "r²SCAN", "starting_structure": "a calculated one from the Open Quantum Materials Database"}, "values": {"mean_charges_e": {"La": 1.54, "Rh": -4.1, "Pt": -4.22, "Al": 1.36}, "charges_of_unlike_sites_e": {"Al1": 1.48, "Al2": 1.36, "Al3": 1.29}, "mean_basin_volumes_Å3": {"La": 22.8, "Rh": 35.1, "Pt": 37.0, "Al": 10.6}}, "ground_state": {"method": "r²SCAN", "program": "our DFT code", "energy_above_hull_meV_per_atom": 23, "magnetic_order": "none"}, "run_times": {"this_property": ["Our DFT code, r²SCAN single point with Bader charges (8 atoms, 576 k-points): 34 s on 4 vCPUs (AMD EPYC)."]}}